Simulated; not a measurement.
{"formula": "Sr2Fe2OSe2F2", "space_group": "I4/mmm", "property": "surface energy and band edges", "of": {"face": "(1 0 1)", "termination": "half a plane of Fe, with Se at 0.38 Å beneath it as cut"}, "method": {"name": "r²SCAN on a slab, with HSE06 for the band edges that are marked so", "program": "dft", "known_error": "Magnets with a gap are untested, and on ten faces of other crystals ionisation energies were on average 0.8 eV too low in r²SCAN and 0.4 eV off in HSE06, and up to 1.7 and 1.1 too low."}, "notes": ["The slab was started in the crystal's magnetic order, and no other was tried at the face.", "The moments are sizes, for each element's outermost atoms, however deep those lie. Each is within a sphere whose radius is about 0.4 of its atom's shortest bond, so a change in that bond at the face changes the value by that alone.", "The cut leaves half of one plane on each side, and a face that ends in a whole plane can have very different values.", "The cut breaks 10.2 Fe–Se (2.71 Å), 10.2 Sr–Se (3.23 Å), 5.1 Sr–F (2.48 Å) and 2.6 Fe–O (2.03 Å) bonds per nm², besides 5.1 Fe–Fe (2.88 Å) contacts, for the two new faces together.", "The slab's atoms weren't shaken in DFT, so any distortion that orders the orbitals at the face may have been missed. In our tests with a U on six faces whose ions have a choice of orbitals, shaking lowered two surface energies, by 12 and 23%.", "The slab is bare and stoichiometric. A learned potential (PET-OMat) chose its cut and starting positions, from which r²SCAN relaxed it, with its middle held. A reconstruction may have been missed.", "The remaining notes are on the crystal's structure and ground state.", "r²SCAN can choose the wrong magnetic order, or give one to a crystal that really has none.", "r²SCAN puts the magnetic metals Cr, Fe and Co too low in energy beside many of their compounds, so this crystal's energy above the hull may be too high."], "caution": "Some of these results are doubtful; see the notes after them.", "values": {"surface_energy_J_per_m2": 0.7, "ionisation_energy_eV": 4.13, "electron_affinity_eV": 3.49, "ionisation_energy_hse06_eV": 5.51, "electron_affinity_hse06_eV": 2.49, "gap_at_face_eV": 0.64, "tensile_surface_stress_averaged_over_directions_N_per_m": -0.4, "outer_atoms_move_out_from_slab_middle_A": {"Fe": -0.63}, "moment_within_spheres_of_topmost_atoms_μB": {"Fe": 2.91}, "their_moment_within_spheres_in_the_crystal_μB": {"Fe": 3.22}}, "structure": {"cell": {"a": 4.069, "c": 18.755}, "sites": [["Sr", "4e", 0, 0, 0.1746], ["Fe", "4c", 0, 0.5, 0], ["O", "2a", 0, 0, 0], ["Se", "4e", 0, 0, 0.4042], ["F", "4d", 0, 0.5, 0.25]], "relaxed_in": "r²SCAN", "starting_structure": "a calculated one from the Materials Project", "slab": {"atoms": 108, "thickness_A": 23.9, "surface_cell": {"a": 8.14, "b": 9.81, "gamma": 78.0}}}, "ground_state": {"method": "r²SCAN", "program": "dft", "energy_above_hull_meV_per_atom": 26, "magnetic_order": "antiferromagnetic"}, "notes_on_the_results": {"notes": ["Those differ slightly, which adds to the error of any difference between the runs, and can by itself fail a check.", "Another cut of this face gives 0.82 J/m², as the mean of its two sides.", "The remaining notes are on the crystal's structure and ground state.", "Without a U, the gap in r²SCAN of a compound with moments on an open d shell can be several times too narrow."]}, "run_times": {"this_property": ["The learned potential PET-OMat, first guess at the structure, which DFT may not use (36 atoms): 10 s on 4 vCPUs (AMD EPYC).", "The learned potential PET-OMat, screening and relaxations of candidate slabs, 5 runs: from 46 s (at most 96 atoms, 1 face) to 2.4 min (at most 173 atoms, 4 faces) on 16 vCPUs, summing to 7.6 min.", "r²SCAN single point, 23 runs (spin-polarised): from 25 s (72 atoms, 4 k-points, cell with vacuum) to 14 min (108 atoms, 12 k-points, cell with vacuum) on 16 vCPUs, summing to 1.7 h.", "r²SCAN relaxation in a fixed cell, 10 runs (spin-polarised, cell with vacuum): from 1.7 min (72 atoms, 9 k-points, 6 steps) to 20 min (108 atoms, 9 k-points, 8 steps) on 16 vCPUs, summing to 81 min.", "r²SCAN single point with band energies, 7 runs (spin-polarised): from 8 s (36 atoms, 12 k-points, bands at 1 k-point) to 26 min (108 atoms, 12 k-points, bands at 17 k-points, cell with vacuum) on 16 vCPUs, summing to 88 min.", "HSE06 single point with band energies (36 atoms, 12 k-points, bands at 2 k-points, spin-polarised): 81 s on 32 vCPUs (Intel Xeon).", "HSE06 single point, 5 runs (72 atoms, 4 k-points, spin-polarised, cell with vacuum): 4.0 to 20 min each on 16 vCPUs, summing to 60 min.", "r²SCAN single point (108 atoms, 16 k-points, spin-polarised, cell with vacuum): 35 min on 16 vCPUs (AMD EPYC).", "r²SCAN single point, 3 runs (49 k-points, spin-polarised, cell with vacuum): from 24 min (72 atoms) to 2.2 h (108 atoms) on 32 vCPUs, summing to 4.5 h.", "r²SCAN relaxation in a fixed cell, 2 runs (72 atoms, spin-polarised, cell with vacuum): 35 min (9 k-points, 8 steps) and 93 min (25 k-points, 4 steps) on 16 vCPUs.", "r²SCAN relaxation in a fixed cell (108 atoms, 25 k-points, spin-polarised, cell with vacuum, 5 steps): 85 min on 32 vCPUs (AMD EPYC).", "r²SCAN single point with band energies (108 atoms, 49 k-points, bands at 13 k-points, spin-polarised, cell with vacuum): 4.4 h on 32 vCPUs (Intel Xeon).", "Together these used 463 vCPU-hours.", "These runs were for 6 cuts of its faces together."]}}